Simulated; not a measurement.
{"formula": "KOsF6", "space_group": "R-3", "property": "relaxed structure and formation energy", "method": {"name": "r²SCAN", "program": "dft", "known_error": "On oxides and halides in our tests, it missed measured formation enthalpies by 0.07 eV per atom and volumes by 1% on average. Its competing phases and elements may have used one too. Put on one zero, their energies agreed within 0.13 meV per atom in nine of ten, but about one magnetic run in fifty ended in another state."}, "notes": ["The values with spin–orbit coupling rest on a further run, with no atom moved and the spins started along c. All the others leave it out.", "The hull is built from a list of measured and predicted phases of these elements, in the same method. Most of those were relaxed by a learned potential and then loosely by DFT, which in a few left the potential's cell as it was.", "In our tests the cohesive energies of 22 transition metals missed by 0.4 eV per atom on average, and a compound carries its elements' errors in proportion.", "The formation energy is relative to bcc K, hcp Os and F₂ molecules.", "Its gap is called direct or indirect in the zone of the magnetic cell, which is twice as large as the crystal's primitive cell and folds its bands.", "With spin–orbit coupling a gap in r²SCAN is usually too narrow, so it needn't be nearer the real one than the gap without.", "The magnetic orders were compared without spin–orbit coupling, which is strong on Os, and can change which is lowest.", "r²SCAN can choose the wrong magnetic order, or give one to a crystal that really has none."], "caution": "Some of these results are doubtful; see the notes after them.", "structure": {"cell": {"a": 7.423, "c": 7.359}, "sites": [["K", "3a", 0, 0, 0], ["Os", "3b", 0, 0, 0.5], ["F", "18f", 0.0627, 0.2284, 0.6529]], "relaxed_in": "r²SCAN", "before_relaxation": {"source": "a measured one from the Crystallography Open Database", "space_group": "R-3", "cell": {"a": 7.486, "c": 7.487}, "sites": [["K", "3a", 0, 0, 0], ["Os", "3b", 0, 0, 0.5], ["F", "18f", 0.0807, 0.2333, 0.6303]]}}, "values": {"formation_energy_eV_per_atom": -2.407, "energy_above_hull_meV_per_atom": 0, "cohesive_energy_eV_per_atom": 4.19, "band_gap_eV": 2.26, "gap_is_direct": true, "least_direct_gap_eV": 2.26, "density_g_per_cm3": 4.87, "volume_Å3_per_atom": 14.63, "magnetic_order": "antiferromagnetic", "kind_of_order_is_decided_in_this_method": true, "net_moment_μB_per_formula_unit": 0.0, "formation_energy_with_spin_orbit_eV_per_atom": -2.409, "band_gap_with_spin_orbit_eV": 1.82, "dimensions_of_bonding": 3, "is_polar": false, "nearest_neighbours_Å": {"Os–F": 1.89, "K–F": 2.85}, "neighbours": {"K": "12 F (6 at 2.85 and 6 at 2.97 Å) [KF₁₂ cuboctahedron]", "Os": "6 F at 1.89 Å [OsF₆ octahedron]", "F": "1 Os at 1.89 Å and 2 K at 2.85 and 2.97 Å"}, "shortest_distances_of_other_pairs_Å": {"K–Os": 3.68}, "lowest_mixture_of_other_formulas": [{"formula": "OsF5", "space_group": "P2_1/c", "share_of_atoms": 0.375, "formation_energy_eV_per_atom": -1.936, "structure_is_from": "the Materials Project"}, {"formula": "K2OsF8", "space_group": "Pnma", "share_of_atoms": 0.344, "formation_energy_eV_per_atom": -2.392, "structure_is_by_analogy": true}, {"formula": "K2OsF6", "space_group": "P-3m1", "share_of_atoms": 0.281, "formation_energy_eV_per_atom": -2.518, "structure_is_by_analogy": true}], "energy_above_that_mixture_meV_per_atom": -151}, "measured": ["Measured at an unlisted temperature: a = 7.486 Å and c = 7.487 Å (Hepworth et al., Journal of Inorganic and Nuclear Chemistry 2, 79, 1956; COD 4031639). The relaxed volume is 3.4% smaller. In the measured cell, the relaxed fractional coordinates put every atom within 0.21 Å of its measured place. One Os atom's 6 nearest F in the measured crystal lie at a mean of 1.82 Å, and in the relaxed one the same atoms lie at a mean of 1.89 Å. Either the calculation or the measurement may be at fault, since published coordinates are often much less sure than the cell.", "Measured: volume 15.14 Å³/atom (diffraction)."], "notes_on_the_results": {"notes": ["DFT reaches this structure both by itself and after a learned potential has taken the relaxation's first steps. No distortion of lower symmetry was looked for, except any that an order of spins or orbitals brings, so the crystal may be unstable against one.", "Another structure of this formula, one built by analogy with a form of KRuF₆, in space group R-3m, lies 5 meV per atom above the crystal, which counts as a tie, and its volume is about 3% larger.", "Without a U, the gap in r²SCAN of a compound with moments on an open d shell can be several times too narrow."]}, "run_times": {"relaxation_and_ground_state": ["r²SCAN single point, 10 runs: from 5 s (8 atoms, 81 k-points, light settings) to 13 s (8 atoms, 320 k-points, spin-polarised) on 4 vCPUs (AMD EPYC), summing to 71 s.", "r²SCAN single point, 4 runs (spin-polarised): from 6 s (32 atoms, 25 k-points, light settings) to 8 s (16 atoms, 64 k-points, light settings) on 16 vCPUs (AMD EPYC), summing to 27 s.", "r²SCAN relaxation, 2 runs (8 atoms, spin-polarised, 6 steps): 9 s (54 k-points) and 11 s (100 k-points) on 4 vCPUs (AMD EPYC).", "r²SCAN single point with band energies, 2 runs (16 atoms, 162 k-points, spin-polarised): 12 s (bands at 60 k-points) and 22 s (bands at 81 k-points) on 16 vCPUs (AMD EPYC).", "r²SCAN single point with band energies (16 atoms, 3×3×3 k-mesh, bands at 8 k-points, spin-polarised): 10 s on 4 vCPUs (AMD EPYC).", "r²SCAN+SOC single point with band energies, 2 runs (16 atoms, 3×3×3 k-mesh): 25 s (bands at 8 k-points) and 88 s (with a search for the band edges over many further k-points) on 16 vCPUs (AMD EPYC).", "Together these used 53 vCPU-minutes."]}}